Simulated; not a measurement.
{"formula": "Ba3Ta4O12", "space_group": "Im-3m", "property": "surface energy and work function", "of": {"face": "(3 1 0)", "terminations": ["O (out of 4 O), with BaTa2O2 at 0.61 Å beneath it as cut", "3 O (out of 4 O), with Ba2Ta2O2 at 0.64 Å beneath it as cut"]}, "method": {"name": "r²SCAN on a slab", "program": "dft", "known_error": "In our r²SCAN tests, work functions were 0.2 eV too low on average and up to 0.7 (37 faces of 16 crystals), and five elements' mean surface energies within 21% of measurement; compounds' are untested."}, "notes": ["The surface stress is rough: in our test on one face of a metal, it went from 0.8 to 1.9 N/m with the mesh and the thickness.", "The cut shares one plane's atoms unevenly between the two sides, and a face that ends in a whole plane can have very different values.", "The cut breaks 19.3 Ba–O (2.82 to 2.86 Å) and 7.7 Ta–O (2.02 Å) bonds per nm², for the two new faces together.", "The slab's two sides differ, so its energy and stress are their means, and any pair of numbers is in the order of the terminations.", "The slab is bare and stoichiometric. A learned potential (PET-OMat) chose its cut and starting positions, from which r²SCAN relaxed it, with its middle held. A reconstruction may have been missed, and no other thickness was tried.", "The values leave out spin–orbit coupling."], "caution": "Some of these results are doubtful; see the notes after them.", "structure": {"cell": {"a": 8.09}, "sites": [["Ba", "6b", 0, 0.5, 0.5], ["Ta", "8c", 0.25, 0.25, 0.25], ["O", "24h", 0, 0.2538, 0.2538]], "relaxed_in": "r²SCAN", "starting_structure": "a calculated one from the Alexandria database", "slab": {"atoms": 76, "thickness_A": 10.2, "surface_cell": {"a": 8.09, "b": 13.42, "gamma": 107.5}}}, "values": {"mean_surface_energy_J_per_m2": 1.29, "work_function_eV": [2.3, 2.8], "mean_tensile_surface_stress_averaged_over_directions_N_per_m": 1.5, "outer_atoms_move_out_from_slab_middle_A": [{"O": 0.14}, {"O": {"least": -0.2, "greatest": 0.2}}]}, "ground_state": {"method": "r²SCAN", "program": "dft", "energy_above_hull_meV_per_atom": 26, "magnetic_order": "none"}, "notes_on_the_results": {"notes": ["Relaxing moves O atoms by up to 1.1 Å, so the values are of a face that has rearranged, and may no longer end as it was cut.", "Another cut of this face gives 1.26 J/m², as the mean of its two sides."]}, "run_times": {"this_property": ["The learned potential PET-OMat, first guess at the structure, which DFT may not use (19 atoms): 8 s on 4 vCPUs (AMD EPYC).", "The learned potential PET-OMat, screening and relaxations of candidate slabs, 4 runs: from 65 s (at most 112 atoms, 1 face) to 3.4 min (at most 200 atoms, 2 faces) on 16 vCPUs (AMD EPYC), summing to 8.9 min.", "r²SCAN relaxation in a fixed cell, 2 runs (cell with vacuum): 55 s (57 atoms, 25 k-points, 5 steps) and 2.7 min (76 atoms, 15 k-points, 8 steps) on 16 vCPUs (AMD EPYC).", "r²SCAN single point, 2 runs: 24 s (19 atoms, 833 k-points) and 25 s (57 atoms, 49 k-points, cell with vacuum) on 16 vCPUs (AMD EPYC).", "r²SCAN single point (76 atoms, 35 k-points, cell with vacuum): 9 s on one H100 GPU.", "r²SCAN single point (19 atoms, 910 k-points): 3.6 min on 4 vCPUs (Intel Xeon Platinum 8488C).", "r²SCAN relaxation in a fixed cell, 2 runs (cell with vacuum): 1.7 min (38 atoms, 36 k-points, 8 steps) and 3.5 min (76 atoms, 15 k-points, 7 steps) on 16 vCPUs (Intel Xeon).", "r²SCAN single point, 4 runs: from 20 s (19 atoms, 768 k-points) to 4.1 min (76 atoms, 49 k-points, cell with vacuum) on 16 vCPUs, summing to 8.6 min.", "r²SCAN single point with band energies (38 atoms, 64 k-points, bands at 20 k-points, cell with vacuum): 59 s on 16 vCPUs (AMD EPYC).", "Together these used 7.7 vCPU-hours and 9 s of an H100.", "These runs were for 4 cuts of its faces together."]}}